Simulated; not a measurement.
{"formula": "KGdTa2O7", "space_group": "P4/mmm", "property": "Mössbauer parameters", "of": {"nucleus": "155Gd"}, "method": {"name": "r²SCAN", "program": "dft", "known_error": "In our tests its isomer shifts missed 17 measured ones by 0.02 mm/s on average, of a range of 0.7."}, "notes": ["The parameters are for atoms at rest. Velocities are for the γ ray of 86.5 keV. The coupling is eQVzz, for the ground level's tabulated quadrupole moment Q of +1270 mb (Stone, IAEA, INDC(NDS)-0833, 2021).", "The isomer shift is against a source in SmPd₃, from the density at the nucleus by a straight line that is fitted to the measured shifts of 17 sites. Thirteen of those sites are in closely related silicides, and none is in an oxide. In our tests on three metals, Vzz was 0.4 to 1.6 times the measured one.", "Spin–orbit coupling is left out, which can move the gradients at and beside Gd and Ta. In our tests it moved some heavy elements' by next to nothing, and Bi's in Bi₂Se₃ by over half.", "The gradients are those of the magnetic state, whose order, uneven filling of the orbitals or slight distortion can give a site a gradient or an asymmetry that the structure's symmetry forbids.", "The remaining notes are on the crystal's structure and ground state.", "The gap in r²SCAN is typically 20 to 30% too narrow, by our tests.", "r²SCAN can choose the wrong magnetic order, or give one to a crystal that really has none."], "values": {"sites": {"Gd": {"isomer_shift_mm_per_s": 0.73, "quadrupole_coupling_mm_per_s": 2.02, "Vzz_1e21_V_per_m2": 4.59, "asymmetry": 0, "Vzz_axis": "along c"}}}, "structure": {"cell": {"a": 3.839, "c": 11.045}, "sites": [["K", "1a", 0, 0, 0], ["Gd", "1b", 0, 0, 0.5], ["Ta", "2h", 0.5, 0.5, 0.2979], ["O", "1d", 0.5, 0.5, 0.5], ["O", "2h", 0.5, 0.5, 0.1359], ["O", "4i", 0, 0.5, 0.3397]], "relaxed_in": "r²SCAN", "starting_structure": "a guess, made by putting other elements into a structure that a learned potential had relaxed, and scaling its cell"}, "ground_state": {"method": "r²SCAN", "program": "dft", "energy_above_hull_meV_per_atom": 132, "magnetic_order": "antiferromagnetic"}, "notes_on_the_results": {"notes": ["No hyperfine field is given, since in our tests at Eu and Gd its contact part was 3 to 8 times the whole measured field."]}, "run_times": {"this_property": ["r²SCAN single point with electric field gradients (22 atoms, 128 k-points, spin-polarised): 23 s on 16 vCPUs (Intel Xeon)."]}}